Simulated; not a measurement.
{"formula": "Y", "space_group": "P6_3/mmc", "property": "sound speeds, the Debye temperature, and rough estimates of the thermal conductivity", "method": {"name": "Christoffel's equation for sound, starting from the crystal as relaxed in vdW-DF2", "program": "VASP 6.6.1", "run_in": "vdW-DF2", "by_quantity": ["Debye temperature, longitudinal speed of sound, transverse speed of sound: vdW-DF2, from the elastic constants"], "in_general": "The elastic constants, from strained cells in the ground state's own method, give the speeds and the Debye temperature. Cahill's model gives the conductivity of a glass, and Slack's formula a rough one for the crystal, with no scattering calculated and the anharmonicity guessed from Poisson's ratio. In our test on 51 measured crystals, with r²SCAN's elastic constants, Slack's was typically off by a factor of 2.6, either way. The ground state's own program gives the stresses. Our own scripts fit the elastic constants to them, and apply the published formulas."}, "values": {"longitudinal_sound_speed_of_a_polycrystal_in_km/s": 4.05, "shear_sound_speed_of_a_polycrystal_in_km/s": 2.28, "Debye_mean_of_the_sound_speeds_in_km/s": 2.53, "highest_sound_speed_in_any_direction_in_km/s": 4.27, "lowest_sound_speed_in_any_direction_in_km/s": 2.15, "acoustic_impedance_of_a_polycrystal_in_MRayl": 17.8, "Debye_temperature_from_the_elastic_constants_in_K": 233, "least_lattice_thermal_conductivity_at_300_K_by_Cahill's_model_in_W/(m_K)": 0.44, "lattice_thermal_conductivity_at_300_K_by_Slack's_formula_in_W/(m_K)": null}, "structure": {"cell": {"a": 3.683, "c": 5.728}, "sites": [["Y", "2c", "1/3", "2/3", 0.25]], "relaxed_in": "vdW-DF2", "starting_structure": "a measured one from the Crystallography Open Database"}, "notes_on_the_results": {"notes": ["Sound, from the elastic constants by VASP's vdW-DF2: in a polycrystal 4.05 km/s lengthwise and 2.28 in shear, from a bulk modulus of 41.7 GPa, a shear modulus of 22.7 GPa and a density of 4.39 g/cm³. Its acoustic impedance is 17.8 MRayl.", "The three waves' speeds in km/s are 4.00, 2.30 and 2.15 along a; 4.27, 2.30 and 2.30 along c. Over all directions they range from 2.15 to 4.27.", "Debye temperature: 233 K, from a mean speed of 2.53 km/s, which is over the single crystal's directions and weights the slowest waves most.", "Cahill's model gives 0.44 W/(m K) at 300 K for the conductivity that its lattice would have as a glass, which is roughly the least that it could have.", "In vdW-DF2 it is a metal, whose electrons carry and scatter heat, so Slack's estimate is left out."]}, "run_times": {"this_calculation": ["The learned potential PET-OMat, finite-difference Hessian to precondition DFT's relaxation, 4 runs (2 atoms): 1 to 10 s each on 4 vCPUs (AMD EPYC), summing to 20 s.", "VASP, vdW-DF2 relaxation in a fixed cell for the elastic constants, 4 runs (2 atoms, 6,776 k-points): from 89 s (1 step) to 21 min (5 steps) on 16 vCPUs, summing to 46 min.", "Together these used 12 vCPU-hours."]}}